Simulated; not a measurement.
{"title": "Infrared bands before and after a step. SiCl₂(g) → SiCl₂*, at the two atoms of one dimer (bare Ge and bare Ge) on otherwise H-covered Si(001)-2×1", "sort": "addition to dangling bonds", "process": "epitaxy on Si from the vapour, or its doping, pretreatment or contamination", "equation": "SiCl₂(g) → SiCl₂*", "surface": "H-covered Si(001)-2×1: rows of dimers, eight to a cell. Each dangling bond bears H, except at the reacting site. The site is the two atoms of one dimer (Ge and Ge), which are bare. What it costs to uncover a site isn't counted. In the equation, * marks a group on the surface.", "molecules": ["dichlorosilylene"], "series": [{"series": "addition to dangling bonds, as the reaction changes (crystal: Si; face: (001)-2×1; cover of the other sites: H; at the two atoms of one dimer (bare Ge and bare Ge))", "what_changes": "the reaction", "here": "SiCl₂(g) → SiCl₂*"}, {"series": "addition to dangling bonds, as the site's atoms change (reaction: SiCl₂(g) → SiCl₂*; crystal: Si; face: (001)-2×1; cover of the other sites: H; site: the two atoms of one dimer)", "what_changes": "the site's atoms", "here": "at the two atoms of one dimer (bare Ge and bare Ge)"}, {"series": "addition to dangling bonds, as the cover of the other sites changes (reaction: SiCl₂(g) → SiCl₂*; crystal: Si; face: (001)-2×1; at the two atoms of one dimer (bare Ge and bare Ge))", "what_changes": "the cover of the other sites", "here": "H"}, {"series": "addition to dangling bonds, as the face changes (reaction: SiCl₂(g) → SiCl₂*; crystal: Si; cover of the other sites: H; site's atoms: Ge and Ge)", "what_changes": "the face", "here": "(001)-2×1, at the two atoms of one dimer (bare Ge and bare Ge)"}], "method": {"structures": "The slab has 7 atomic layers, and was built at the bulk's r²SCAN+rVV10 lattice constants. Its lowest two layers are held, as is the underside's ending of H. The top's reconstruction and cover were chosen, and weren't tested against others. A learned potential (or in a few steps a rule) proposed the step's product, and r²SCAN+rVV10 in our DFT code relaxed it and the surface before the step. Lower forms may exist. The periodic cell is 15.37 by 15.37 Å at 90°, with about 10 Å of vacuum along z. For this record each method relaxed all but the 64 held atoms again, in that same cell, by our quasi-Newton optimiser on VASP's forces, to 0.015 eV/Å unless a doubt says otherwise.", "dft": "Plane-wave PAW DFT in VASP 6.6.1, with a cutoff of 520 eV, the single k-point (0.25, 0.25), Gaussian smearing of 0.02 eV, a dipole correction, and no spin unless a note says so. A value is r²SCAN+rVV10's unless it names another method.", "vibrations": "Each method's force constants are from central differences of its forces, at ±0.03 Å, or ±0.015 Å for an H on C, N, O, F or another H. Only the atoms whose positions are listed move: the added and the reacting groups, some other groups whose bond to H the step stretches, shortens or turns, and some of the atoms that hold them. The others are held in place, and atoms that a translation of the slab relates share their constants.", "bands": "A band gathers nearby modes with one assignment, and gives their summed intensity and their mean wavenumber, weighted by the intensities of r²SCAN+rVV10's modes. Another method's modes, and those with every moving H replaced by D, are matched by overlap, and left out where that is poor. Modes under 300 cm⁻¹ aren't given, nor the slab's own, nor most that are dark because like groups move out of phase. A band's coupling is the kinetic energy that the held neighbours would have as free masses, as a share of its own. It's stated from 4%, where the band is less sure, and the band is left out from 8%, or from 30% for a ligand's own motion. Some that are given still lie among the slab's own phonons, and would mix with them.", "assignments": "Our code makes the assignments, by each bond's share of the potential energy and the bends' kinetic energies. Shares are rough for bends, and for bonds in a ring or a bridge, so a name with a share under half is unsure too. “On” lists a group's bonded neighbours, and a dash says nothing of a bond's order. Symmetric and antisymmetric compare a bridge's bonds to like atoms, and otherwise the like bonds of the atom that is named first. A force constant is the Cartesian one between the bond's two atoms, along the bond, and not a valence one.", "intensities": "An intensity is the usual double-harmonic one, per mole of cells, for only the named directions of the field. The normal one is from the slope of the whole cell's dipole, so it includes the slab's screening, and is that for a field in the vacuum. That slope is found from the forces in fields of ±0.1 V/Å. The in-plane one sums both directions, from PBEsol's Born charges by perturbation theory, with no dipole correction. These are rough on so few k-points, and what their sum misses zero by is taken off the slab's own heavy atoms. "}, "known_errors": ["Against 31 measured bands of groups on semiconductors, r²SCAN+rVV10's wavenumbers (with anharmonicity for stretches of H, and otherwise harmonic) are a median 0.6% off, or 12 cm⁻¹, with 12 too high. 30 are within 6%, and the worst is 7% off. Of 23 differences of 20 cm⁻¹ or more between like bands, 23 have the right sign, and their median error is 30%. That passed our marks, which were a median of 2.5%, nine in ten within 6%, four signs in five, and differences to 50%.", "Intensities weren't checked on surfaces. In 21 measured bands of 8 small gases, r²SCAN+rVV10's are a median 18% off, and lie between 0.7 and 1.6 times the measured ones, which are themselves unsure by 10 to 20%.", "On 10 structures, letting one more shell of atoms move moved the bands above 1200 cm⁻¹ by a median of under 0.1% (at most 0.9%), and moved or split the lower ones by a median 0.7% (at most 7.4%). The former's intensities of over 10 km/mol changed by a median of under 1% (at most 87%).", "On 10 structures, a cutoff of 800 eV with finer grids (or on a metal a finer k-mesh and semicore shells) moved the bands above 1200 cm⁻¹ by a median 0.4% (at most 0.9%), and moved or split the lower ones by a median 0.2% (at most 2.1%). The former's intensities of over 10 km/mol changed by a median 3% (at most 25%).", "Wavenumbers are unscaled, and are for this one structure at rest, with its periodic images moving in phase. Overtones, Fermi resonances, line widths, temperature, other conformers and sites, and coupling to groups that are held are all left out."], "after_the_step": {"moving_atoms": "Ge₂SiCl₂", "modes_given": "4 of 15", "bands": [{"assignment": "antisymmetric Si–Cl stretch of Cl on Si", "at": "Cl160 Cl161", "modes": 1, "harmonic_per_cm": {"r²SCAN+rVV10": 570, "rev-vdW-DF2": 543, "PBEsol": 555}, "normal_intensity_km_per_mol": {"r²SCAN+rVV10": 0.0, "rev-vdW-DF2": 0.0, "PBEsol": 0.0}, "in_plane_intensity_km_per_mol": {"PBEsol": 97}, "bond_Å": {"r²SCAN+rVV10": 2.049, "rev-vdW-DF2": 2.069, "PBEsol": 2.058}, "force_constant_eV_per_Å2": 14.9}, {"assignment": "symmetric Si–Cl stretch of Cl on Si", "at": "Cl160 Cl161", "share_percent": 63, "mixed_with": "symmetric Ge–Si stretch of Si on two Cl and two Ge (35%)", "modes": 1, "harmonic_per_cm": {"r²SCAN+rVV10": 557, "rev-vdW-DF2": 531, "PBEsol": 542}, "normal_intensity_km_per_mol": {"r²SCAN+rVV10": 87, "rev-vdW-DF2": 82, "PBEsol": 82}, "in_plane_intensity_km_per_mol": {"PBEsol": 0.0}, "bond_Å": {"r²SCAN+rVV10": 2.049, "rev-vdW-DF2": 2.069, "PBEsol": 2.058}, "force_constant_eV_per_Å2": 14.9}, {"assignment": "antisymmetric Ge–Si stretch of Si on two Cl and two Ge", "at": "Si159", "share_percent": 75, "modes": 1, "harmonic_per_cm": {"r²SCAN+rVV10": 351, "rev-vdW-DF2": 337, "PBEsol": 334}, "normal_intensity_km_per_mol": {"r²SCAN+rVV10": 0.0, "rev-vdW-DF2": 0.0, "PBEsol": 0.0}, "in_plane_intensity_km_per_mol": {"PBEsol": 3.1}, "bond_Å": {"r²SCAN+rVV10": 2.337, "rev-vdW-DF2": 2.355, "PBEsol": 2.352}, "force_constant_eV_per_Å2": 9.2}, {"assignment": "symmetric Ge–Si stretch of Si on two Cl and two Ge", "at": "Si159", "share_percent": 47, "mixed_with": "symmetric Si–Cl stretch of Cl on Si (35%)", "coupling_percent": 6, "modes": 1, "harmonic_per_cm": {"r²SCAN+rVV10": 304, "rev-vdW-DF2": 285, "PBEsol": 291}, "normal_intensity_km_per_mol": {"r²SCAN+rVV10": 2.0, "rev-vdW-DF2": 2.4, "PBEsol": 2.3}, "in_plane_intensity_km_per_mol": {"PBEsol": 0.0}, "bond_Å": {"r²SCAN+rVV10": 2.337, "rev-vdW-DF2": 2.355, "PBEsol": 2.352}, "force_constant_eV_per_Å2": 9.2}], "agreement": "rev-vdW-DF2's wavenumbers lie a mean 4.9% below r²SCAN+rVV10's, and it agrees on the order of 1 of 1 pair of bands 20 to 200 cm⁻¹ apart. PBEsol's wavenumbers lie a mean 3.6% below r²SCAN+rVV10's, and it agrees on the order of 1 of 1 pair of bands 20 to 200 cm⁻¹ apart.", "positions_Å": "Ge11 8.26 7.69 13.73; Ge12 10.96 7.69 13.73; Si159 9.61 7.69 15.64; Cl160 9.61 6.01 16.82; Cl161 9.61 9.36 16.82"}, "notes": ["No bands were calculated before the step, where the reacting site has only bare atoms."], "run_times": ["r²SCAN+rVV10 relaxation in VASP, after a rough warm-up in PBEsol (161 atoms): 1,051 s on 32 vCPUs (AMD EPYC).", "r²SCAN+rVV10 force constants and dipole derivatives by finite differences in VASP, after a rough warm-up in PBEsol, 2 runs (161 atoms): 4,141 to 14,986 s each on 32 vCPUs (AMD EPYC).", "r²SCAN+rVV10 forces in two fields along the normal in VASP, after a rough warm-up in PBEsol (161 atoms): 1,424 s on 32 vCPUs (AMD EPYC).", "rev-vdW-DF2 relaxation in VASP, after a rough warm-up in PBEsol (161 atoms): 1,486 s on 16 vCPUs (Intel Xeon).", "rev-vdW-DF2 force constants and dipole derivatives by finite differences in VASP, after a rough warm-up in PBEsol (161 atoms): 15,857 s on 16 vCPUs (AMD EPYC).", "rev-vdW-DF2 forces in two fields along the normal in VASP, after a rough warm-up in PBEsol (161 atoms): 1,461 s on 16 vCPUs (AMD EPYC).", "PBEsol relaxation in VASP, after a rough warm-up in PBEsol (161 atoms): 873 s on 16 vCPUs (AMD EPYC).", "PBEsol force constants and dipole derivatives by finite differences in VASP, after a rough warm-up in PBEsol (161 atoms): 10,257 s on 16 vCPUs (AMD EPYC).", "PBEsol Born charges by perturbation theory in VASP, after a rough warm-up in PBEsol (161 atoms): 5,574 s on 16 vCPUs (Intel Xeon).", "PBEsol forces in two fields along the normal in VASP, after a rough warm-up in PBEsol (161 atoms): 881 s on 16 vCPUs (Intel Xeon)."]}